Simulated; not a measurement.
{"formula": "Sr2ScCrAsO3", "space_group": "P4/nmm", "property": "magnetic moments under pressure", "method": {"name": "r²SCAN, from cells of slightly less and more volume with the shape and atoms relaxed, at 0 K", "program": "dft", "known_error": "In our tests of r²SCAN on three strongly magnetic metals, the net moment's fall with pressure was within 12% of the measured one in two of them, but three times too small in YFe₂, and in 29 crystals whose d ln m/d ln V was 1 or more, another meta-GGA found no magnetic order in half, and typically differed by a factor of two in the rest."}, "notes": ["The remaining notes are on the crystal's structure and ground state.", "Without a U, r²SCAN can turn an insulating oxide or halide with moments into a metal.", "r²SCAN can give a metal moments that are too large, or that the real one lacks, and can choose the wrong order."], "structure": {"origin_choice": 2, "cell": {"a": 4.063, "c": 16.152}, "sites": [["Sr", "2c", 0.25, 0.25, 0.1967], ["Sr", "2c", 0.25, 0.25, 0.4162], ["Sc", "2c", 0.25, 0.25, 0.6873], ["Cr", "2a", 0.75, 0.25, 0], ["As", "2c", 0.25, 0.25, 0.9049], ["O", "2c", 0.25, 0.25, 0.565], ["O", "4f", 0.75, 0.25, 0.2927]], "relaxed_in": "r²SCAN", "starting_structure": "a calculated one from the Open Quantum Materials Database"}, "values": {"log_moment_slope_with_log_volume": 0.6, "hydrostatic_bulk_modulus_GPa": 87.5}, "ground_state": {"method": "r²SCAN", "program": "dft", "energy_above_hull_meV_per_atom": 0, "magnetic_order": "antiferromagnetic"}, "notes_on_the_results": {"notes": ["With 2% less and more volume (steps of 0.02 in ln V), and the shape and atoms relaxed, in the same magnetic order, the pressure changes by +1.83 and −1.67 GPa, which is a bulk modulus of 87.5 GPa. Each 1% of volume changes a by 0.26% and c by 0.49%.", "The integral of the spin density's size, which is 0.46 μB per atom, changes by −1.22% when squeezed and by +1.17% when stretched, so d ln m/d ln V is 0.60."]}, "run_times": {"this_property": ["r²SCAN relaxation in a fixed cell, 5 runs (16 atoms, 324 k-points, spin-polarised): from 33 s (1 step) to 1.8 min (5 steps) on 16 vCPUs (AMD EPYC), summing to 5.3 min."]}}